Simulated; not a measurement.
{"step": "MoO2I* → MoO2* + I*", "face": "tetragonal MoSi₂(112)", "about": "Part of a network of reactions for the thermal atomic layer deposition of MoSi2 on itself. The slab was cut from the crystal at rev-vdW-DF2's lattice (a = 3.215, c = 7.867 Å), and is 8.3 Å thick, with its lowest 57% of atoms held and Si outermost. In rev-vdW-DF2 it had the lowest surface energy of 19 endings of 9 low-index faces that aren't polar, each in its smallest cell, at chemical potentials midway between those of the film's equilibria with its two neighbouring solids. In rev-vdW-DF2's tests of this slab with Cl, CO and an adatom, a finer k-mesh than the energies' moved an energy of adsorption by up to 0.02 eV (1.8%), a wider cell (where the site was the same) by 0.03 eV (2.3%), and more held layers by 0.09 eV (7.4%), where the percentages are of those energies' mean size. Its outer atoms shift off their symmetric places, in patterns that lie within 0.02 eV a cell of one another. The film is taken to be this form of the crystal, though it may grow in another, or be amorphous.", "method": "Plane-wave PAW DFT in our DFT code. rev-vdW-DF2 made the structures and vibrations, from starts that learned potentials proposed, and r²SCAN+rVV10, optB88-vdW and RPBE are single points on those structures. optB88-vdW is close kin to rev-vdW-DF2, so their agreement shows little, and RPBE has no dispersion, so it binds large fragments too weakly. A star marks what is adsorbed. Each fragment is alone in its cell on a clean face, where a film that grows is crowded and rough. Energies are electronic, with no zero-point energy unless they say so. The slab is Mo24Si60, with its lowest 48 atoms held, in a cell of 1.24 nm² by 25 Å, with a dipole correction. Its k-mesh is 2×2 shifted for structures and 3×3 for energies, which are extrapolated from a Gaussian smearing of 0.2 eV. Each energy had a search for lower electronic states. rev-vdW-DF2's also tested for a magnet, and the other methods have spin only where it found one. Wavenumbers are with the slab held still, so by the reduced mass the stretch of a bond to one of its atoms is too low, by up to about half where that atom is much the lighter. Reactants and products are each at their lowest found, and apart, from runs that aren't among those timed here. Atoms count as bonded within 1.22 times the sum of their covalent radii plus 0.1 Å, and hollows of different stacking aren't told apart.", "search": "The learned potential PET-MAD began 18 scans and 40 guesses with the bonds half made, and refined the lowest, which it also tried at 24 other places. Another learned potential climbed from 32 copies of the lowest tops. DFT tried 3 of the lowest paths, and a lower one may exist. Moves between sites and conformers are taken to be faster than the step. One calculator jumped between all these structures, which is the likely cause of any warning on its trajectory's energy.", "known_errors": ["Against 15 barriers of small molecules on Ru, Rh, Ir and NiAl, derived from measurements (three are those of functionals that match molecular beams, one of them RPBE), the mean absolute error was 0.41 eV (46% of the mean size) in rev-vdW-DF2, 0.50 (55%) in r²SCAN+rVV10, 0.35 (39%) in optB88-vdW and 0.16 (18%) in RPBE. On average rev-vdW-DF2 put the 7 from the gas 0.56 eV (77%) too low, the 5 splittings on the surface 0.29 eV (31%) too low and the 3 recombinations 0.28 eV (22%) too high. In rev-vdW-DF2, 29 differences between them of over 0.2 eV (0.87 on average) were 58% off, and 86% had the right sign. So rev-vdW-DF2 missed our pass mark (0.2 eV and 25%, with differences under 50% off and 85% right in sign). RPBE met it. Trends between faces are barely tested. No measured case had a halogen, a precursor or a large ligand, or was on Mo or a silicide.", "In all 26 whole reactions that were checked against tabulated enthalpies (of metal halides, carbonyls and RuO₄), all four methods put the way from the gaseous precursor to the film too far uphill, by a mean 1.6 to 1.9 eV a molecule (47% to 57% of the mean size). Their spread doesn't show this error, and how it's shared among the steps is unknown.", "A random 162 steps were searched again on PET-MAD alone, about three times as hard and from another seed. In rev-vdW-DF2 its top was over 0.1 eV lower (about 14% of a typical barrier) in 24, and that much higher in 11. Only 10 of the lower ones were converged saddles that lead to the products, and those were at most 0.5 eV lower.", "As a test of the program alone, VASP made r²SCAN+rVV10 single points on the same structures for 1099 steps of smaller fragments without spin. Its barriers differed from our DFT code's by a mean 0.004 eV (0.6% of their mean size), and by at most 0.03."], "outcome": "The top is a saddle that was converged on DFT's forces, with a negative curvature along its mode. DFT relaxations from its two sides gave the structures before and after it. Those could stop at 0.05 eV/Å, so either may be a shelf and no true minimum.", "top_above_the_reactants_eV": {"rev-vdW-DF2": 0.06, "r²SCAN+rVV10": 0.08, "optB88-vdW": 0.07, "RPBE": 0.03, "range": "0.05 eV, of values near zero (0.02 eV without RPBE)"}, "reaction_energy_eV": {"rev-vdW-DF2": -0.09, "r²SCAN+rVV10": -0.21, "optB88-vdW": -0.09, "RPBE": -0.26, "range": "0.17 eV, 105% of their mean size (0.12 eV without RPBE)", "signs": "agree"}, "rates": {"about": "By transition-state theory, at kT/h over the highest in free energy of the top and the two sides, with no tunnelling, diffusion or count of equivalent paths. Where two fragments meet, a constant is per site, and is to be multiplied by both coverages. The adsorbate's atoms vibrate harmonically on a rigid slab, with imaginary modes and those under 50 cm⁻¹ raised to that, which understates the entropy of what is loosely bound.", "°C": [200, 300, 400], "forward": {"rev-vdW-DF2_zero_point_change_to_the_top_eV": -0.01, "rev-vdW-DF2_prefactor_over_the_top_at_300_°C_per_s": "1.7e+12", "log10_rate_constant_per_s": {"rev-vdW-DF2": [11.6, 11.7, 11.8], "r²SCAN+rVV10": [11.4, 11.6, 11.7], "optB88-vdW": [11.5, 11.6, 11.7], "RPBE": [12.0, 12.0, 12.1], "range": [0.6, 0.4, 0.4], "range_without_RPBE": [0.2, 0.1, 0.1]}}, "backward": {"rev-vdW-DF2_zero_point_change_to_the_top_eV": 0.0, "rev-vdW-DF2_prefactor_over_the_top_at_300_°C_per_s": "1.4e+12", "log10_rate_constant_per_s": {"rev-vdW-DF2": [10.6, 10.8, 11.0], "r²SCAN+rVV10": [9.0, 9.6, 9.9], "optB88-vdW": [10.4, 10.7, 10.9], "RPBE": [9.0, 9.6, 9.9], "range": [1.6, 1.2, 1.1], "range_without_RPBE": [1.6, 1.2, 1.1]}}}, "in_rev-vdW-DF2": {"apart": {"MoO2I*": "Mo to 2 Mo and 5 Si; O to 1 Si (×2)", "MoO2*": "Mo to 2 Mo and 5 Si; O to 1 Si (×2)", "I*": "I to 1 Si"}, "along_the_path": {"before": {"eV_against_the_top_on_the_structures_mesh": -0.05, "parting_Mo1–I2_Å": 2.77, "bonded": "Mo to 2 Mo and 5 Si; O to 1 Si (×2)"}, "top": {"eV_against_the_top_on_the_structures_mesh": 0.0, "parting_Mo1–I2_Å": 3.29, "bonded": "Mo to 2 Mo and 5 Si; I to 1 Si; O to 1 Si (×2)"}, "after": {"eV_against_the_top_on_the_structures_mesh": -0.09, "parting_Mo1–I2_Å": 4.51, "bonded": "Mo to 2 Mo and 5 Si; I to 1 Si; O to 1 Si (×2)"}}, "at_the_top": {"bonds_to_the_slab_Å": {"Mo1–Si(s)": [2.58, 2.58, 2.67, 2.79, 2.9], "Mo1–Mo(s)": [3.21, 3.34], "I2–Si(s)": [2.73], "O3–Si(s)": [1.71], "O4–Si(s)": [1.68]}, "own_bonds_Å": {"Mo1–I2": 3.29, "Mo1–O3": 1.91, "Mo1–O4": 1.94}, "bader_charge_e": -1.84, "bader_charges_e": {"Mo1": 1.12, "I2": -0.37, "O3": -1.28, "O4": -1.31}, "work_function_eV": {"clean": 4.58, "with_it": 4.95}, "d_band_centre_of_the_bonded_atoms_when_clean_eV": -0.28, "largest_move_of_a_slab_atom_Å": 0.48, "wavenumbers_cm-1": "21i 37 100 114 138 187 211 258 507 518 564 604", "structure_Å": "Mo1 0.00 0.00 0.86; I2 1.00 2.63 2.58; O3 0.76 -1.64 1.48; O4 -1.69 0.69 1.51; Si(s) 0.04 -0.08 -1.72; Mo(s) 2.50 -0.85 -1.18; Mo(s) -0.71 2.34 -1.21; Si(s) 1.64 1.49 -0.45; Si(s) -1.59 -1.68 -0.47; Si(s) 1.08 -2.57 0.07; Si(s) -2.49 0.98 0.06; Si(s) 1.08 3.81 0.11"}}, "doubts": ["Some of these results are doubtful; see the notes after them."], "notes_on_the_results": {"doubts": ["MoO2I* moves distant atoms of the slab by up to 0.41 Å, so its energy may include a change of the face itself.", "The top moves distant atoms of the slab by up to 0.42 Å, so its energy may include a change of the face itself."]}, "run_times": ["a search for a fragment's poses with the learned potential PET-MAD (88 atoms): 433 s on 16 vCPUs (AMD EPYC).", "a search for a step's saddles with the learned potential PET-MAD (88 atoms): 702 s on 16 vCPUs (AMD EPYC).", "rev-vdW-DF2 search for a saddle and its ends in our DFT code, with the learned potential PET-MAD choosing the steps, 2 runs (88 atoms): 793 to 1,095 s each on 16 vCPUs (AMD EPYC, Intel Xeon).", "rev-vdW-DF2 relaxation of a slab in our DFT code (84 atoms): 23 s on 16 vCPUs (AMD EPYC).", "rev-vdW-DF2 single point on a slab in our DFT code, with a search for lower electronic states, 3 runs (84 to 88 atoms): 16 to 202 s each on 16 vCPUs (AMD EPYC).", "r²SCAN+rVV10 single point on a slab in our DFT code, with a search for lower electronic states, 2 runs (84 to 88 atoms): 92 to 113 s each on 16 vCPUs (AMD EPYC).", "optB88-vdW single point on a slab in our DFT code, with a search for lower electronic states, 2 runs (84 to 88 atoms): 29 to 61 s each on 16 vCPUs (AMD EPYC, Intel Xeon).", "RPBE single point on a slab in our DFT code, with a search for lower electronic states, 2 runs (84 to 88 atoms): 30 to 41 s each on 16 vCPUs (AMD EPYC).", "searches for saddles and their ends with a learned potential, and not DFT (88 atoms): 20 s on one shared H100.", "rev-vdW-DF2 force constants of an adsorbate by finite differences in our DFT code (88 atoms): 436 s on 16 vCPUs (AMD EPYC)."]}